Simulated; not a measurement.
{"material": "amorphous In₈₆Zn₁₄ oxide", "family": "amorphous oxide semiconductors", "design": {"base": "In", "second": "Zn", "second_percent": 14, "third": null, "third_percent": 0, "fourth": null, "fourth_percent": 0}, "nominal_atomic_percent": {"In": 35.39, "O": 58.85, "Zn": 5.76}, "method": "The learned potential PET-MAD-S 1.6 cooled 6 melts of about 102 atoms (starting temperature 3200 to 3400 K) at 71 to 640 K/ps, with its pressure corrected to DFT's, to 45% of their starting temperature, and then to 300 K in a few ps. r²SCAN+rVV10 then relaxed each glass's atoms and volume at 0 K. Springs kept the hot anions from pairing. So fast a quench leaves more disorder than a real glass has, and the composition may really crystallise or unmix. VASP then calculated the cells in r²SCAN+rVV10 at one k-point, without spin. A cell counts as relaxed if no force is over 0.15 eV/Å. A learned potential proposes how the ions follow a strain or a field, and directions in which it slides are pinned. That can leave one cell's modulus a fifth too high. The moduli are Voigt's averages, an upper bound. Neighbours are counted within 1.32 times the cation's usual distance to its three nearest anions, and their means are over the cations. The mean bond length averages each kind of bond's median. The formation energy is from the elements' crystals and molecules, whose runs had their own cutoff and k-meshes, with no correction. The electrons' responses are plain r²SCAN's. ε∞ is from our DFT code, by perturbation theory on a 3×3×3 mesh, with the cells as VASP had relaxed them. The ions' part of κ is VASP's, with Born charges from a finite field at one k-point. The spectrum is VASP's, of independent electrons on a 3×3×3 mesh, with the empty bands raised by HSE06's shift. Tauc's line is fitted where α is 30,000 to 200,000 per cm, and no gap is given where it ends well below the cells' lowest transitions. The index is at 633 nm, from our DFT code's ε∞, with that spectrum's dispersion.", "check_against_measurements": {"summary": "Against measurements on dense films and bulk glasses of oxides and oxynitrides, this method's mean error, and its root-mean-square error in a change, were: density 1% low and 5% (45 cases); Young's modulus 18% low and 21% (29 cases); index 1% high and 3% (34 cases); dielectric constant κ 3% low and 37% (76 cases); Tauc gap 13% low and 23% (31 cases, and 1 with no value). Over amorphous materials of all sorts, they were 1% high and 2% for 50 bond lengths, and 1% high and 13% for 53 coordination numbers. No formation energy or thermal conductivity was compared. Those cases had ε∞ from VASP's finite field at one k-point, so the index and κ with our DFT code's ε∞ haven't been compared with measurements.", "properties": {"density": {"bar": "met", "least_change_taken_as_resolved": "12%"}, "Young's modulus": {"bar": "missed, with an error in a change of 21% (23% among films), against a bar of 11% and 64% for predicting no change", "least_change_taken_as_resolved": "26%"}, "refractive index": {"bar": "missed, with an error in a change of 4.1% among films, against a bar of 3.5% and 19% for predicting no change", "least_change_taken_as_resolved": "7%"}, "dielectric constant κ": {"bar": "missed, with an error in a change of 37% (45% among films), against a bar of 15% and 90% for predicting no change", "least_change_taken_as_resolved": "57%"}, "mean bond length": {"bar": "missed, with an error in a change of 2.7% among films, against a bar of 2% and 22% for predicting no change", "least_change_taken_as_resolved": "4%"}, "mean coordination number": {"bar": "missed, with an error in a change of 13% (15% among films), against a bar of 10% and 69% for predicting no change", "least_change_taken_as_resolved": "17%"}}}, "density_g_per_cm3": {"mean": 6.792, "standard_error": 0.047, "cells": 6}, "youngs_modulus_gpa": {"mean": 102.402, "standard_error": 2.736, "cells": 6}, "refractive_index": {"mean": 2.244, "standard_error": 0.009, "cells": 4}, "static_dielectric_constant": {"mean": 16.861, "standard_error": 0.531, "cells": 4}, "mean_coordination": {"mean": 5.414, "standard_error": 0.055, "cells": 6}, "mean_bond_length_angstrom": {"mean": 2.141, "standard_error": 0.003, "cells": 6}, "formation_energy_ev_per_atom": {"mean": -1.739, "standard_error": 0.003, "cells": 6}, "reuss_lower_bound_on_youngs_modulus_gpa": 89.654, "neighbours": {"In": {"O": {"number": 5.574, "median_distance_angstrom": 2.161}}, "O": {"In": {"number": 3.354, "median_distance_angstrom": 2.161}, "Zn": {"number": 0.432, "median_distance_angstrom": 1.991}}, "Zn": {"O": {"number": 4.429, "median_distance_angstrom": 1.991}}}, "notes_on_the_results": {"remarks": ["3 of the 6 melts showed Bragg peaks at first, and ended amorphous only when cooled again, faster.", "HSE06's highest filled and lowest empty levels at Γ, which may be a defect's, lie 1.99, 1.50, 2.01, 1.95 eV apart in the cells. It puts the six levels on each side of the gap 1.10 eV further apart, on average, than r²SCAN does.", "No Tauc gap is given, since the fitted line ends below the cells' lowest transitions.", "The cells' own indices are 2.266, 2.224, 2.248, 2.239, and those cells' mean density is 6.767 g/cm³.", "These cells' mean spectrum absorbs at the index's wavelength (α is about 2,000 cm⁻¹), so that figure is the real part."]}, "run_times": ["melt and quench on the learned potential PET-MAD-S 1.6 (102 atoms): 2,535 s on 16 vCPUs (Intel Xeon).", "r²SCAN response to a field in our DFT code, 4 runs (102 atoms): 33 to 35 s each on one H100."]}